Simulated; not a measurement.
{"material": "amorphous SiO₂/largely crystalline HfO₂ with an oxide layer of Ho, at 10.9×10¹⁴ cations/cm²", "family": "thinner and thicker dipole layers between amorphous silica and largely crystalline hafnia", "design": {"dopant": "Ho", "codopant": null, "share": 50, "cations": 12}, "added_cations_1e14_per_cm2": {"Ho": 10.88}, "method": "Learned potentials made this structure. NEP89 quenched the two films, and PET-MAD relaxed them, and then, with every mass set to 25 u, melted the middle of the stack at 5000 K, held it at 3200 K for 4.5 ps, cooled it to 1400 K in 9 ps and then to 100 K, and relaxed it. r²SCAN in our DFT code at 500 eV (PAW, Γ point, dipole correction) then relaxed it for up to 12 steps, towards 0.12 eV/Å. Atoms tagged 0 stayed where the potentials put them, and those tagged 2 moved as one body. The undoped stacks' and crystalline oxides' values were calculated beforehand in our DFT code, with the same PAW files. A threshold shift is the vacuum step of a blank, which is the same stack with a layer of HfO₂, less this stack's. The learned potential is poor for open 4f shells, so it melted Y in place of Ho, and only the DFT relaxation tells the two apart. There Ho is trivalent, with its 4f electrons held in the core, so their levels are left out of the gap. The blank's layer has as many cations as this one. What HSE06 adds to the blank is taken from a blank with eight. No cell was tested for whether bonds still join the silica to the hafnia.", "check_against_measurements": "At this dose the method failed its check. With La, Al and Y, mean shifts from the blank were 0.37 V off, where predicting no shift gives 0.29, though the three came out in the measured order. From the stack with no layer, which wasn't the check's zero, they were 0.20 V off. The measured values were interpolated or scaled from other doses, and the other elements and quantities are unchecked at this one. No measured shift was compared for Ho.", "limits": "There is no silicon channel, gate metal or fixed charge, and the layer was put at the interface by hand. The potentials have no explicit long-range electrostatics. PET-MAD's energies favour large dipoles more than r²SCAN's do, so it probably exaggerates differences between layers. The slab's free faces can set its gap. The melt's height is fixed by an assumed volume for each oxide, which the added thickness mostly repeats.", "note": "This is one small glass. Its step scatters from glass to glass by 0.6 to 1.2 V, depending on the layer, so only the mean of many is a prediction. A state's shares are as our DFT code divides it among the atoms, and another division would give other shares.", "caution": "Some of these results are doubtful; see the notes after them.", "zero_of_the_shifts": "The blank only adds HfO₂ to HfO₂, which should shift nothing, yet its vacuum step lies 0.41 ± 0.05 V from that of the stack with no layer, for an unknown cause. So the zero of these shifts is unsure by about that much, and those from the blank were mostly more negative than the measured ones.", "threshold_shift_of_all_cells_V": {"mean": -0.715, "standard_error": 0.075, "cells": 128, "mean_from_the_stack_with_no_layer": -0.305}, "r2SCAN": {"vacuum_step_hafnia_less_silica_eV": -2.059, "slab_gap_eV": 3.811, "highest_filled_state_shares": {"O": 0.95, "Si": 0.01, "Hf": 0.0, "Ho": 0.04}, "lowest_empty_state_shares": {"O": 0.39, "Si": 0.0, "Hf": 0.61, "Ho": 0.0}, "threshold_shift_V": 0.303, "largest_force_left_eV_per_angstrom": 0.171, "dopants": {"Ho": {"effective_coordination_number": 5.11, "oxygen_bond_angstrom": 2.231, "share_of_its_oxygens_on_Si": 0.6, "share_of_its_oxygens_on_Hf": 0.4}}, "Si_O_Si_bridges": 36, "oxygens_on_one_Si": 24, "O_O_bonds": 0}, "structure_from_the_learned_potentials": {"cell_angstrom": [10.5, 10.5, 30.0], "elements": "O O O O O O O O O Si O O Si Si O Si Si Si O O O O O O O Si O O O O O Si O O O O O O O O O O Si Si Si O Si O O O Si O O O Si Si O O Si Si Si O Si O Si Si O O Si O Si Si O Hf O O Hf Hf Hf O O Hf Hf O O O O Hf O O O O Hf Hf Hf Hf Hf O O O O Hf Hf O O O Hf O Hf O O O Hf Hf O O Hf O O Hf O Hf O O O Hf Hf O O O O O O Hf O O O O O O O O O O O Ho Ho O O O O O O Ho O O Ho O Ho Ho O O O O O Ho Ho Ho O Ho O Ho O Ho", "tags": "011011101101010001010010001001110010000111001101111111010001000001001111211122121221111211221111112221122222122211212222221212211111221222121111111111111111111111111111111111", "positions_angstrom": [[2.528, 2.356, 7.663], [2.182, 8.928, 10.526], [9.698, 1.292, 12.85], [9.384, 2.866, 5.39], [10.479, 0.613, 15.29], [8.644, 2.989, 14.895], [9.258, 6.303, 14.86], [5.701, 1.542, 8.049], [5.02, 1.329, 10.408], [1.476, 7.709, 9.815], [9.777, 0.232, 5.66], [5.234, 6.644, 9.314], [1.121, 2.605, 8.437], [0.416, 9.533, 15.684], [4.651, 5.591, 5.121], [5.046, 5.304, 8.275], [5.757, 1.38, 6.436], [9.114, 8.898, 9.514], [10.267, 6.33, 7.476], [6.901, 0.555, 12.145], [6.161, 8.542, 7.778], [0.676, 4.146, 8.281], [3.256, 5.016, 13.058], [8.3, 8.687, 6.109], [2.06, 7.514, 8.261], [2.782, 2.344, 6.045], [4.348, 10.29, 12.354], [6.246, 7.569, 5.335], [6.214, 5.723, 7.243], [7.802, 7.884, 9.534], [1.276, 6.185, 10.664], [10.142, 5.897, 11.079], [2.756, 3.814, 5.357], [6.211, 10.37, 5.961], [7.33, 2.572, 10.06], [10.495, 1.789, 7.596], [9.468, 9.701, 8.115], [2.093, 6.323, 5.952], [4.251, 1.66, 5.823], [5.727, 9.189, 10.377], [1.358, 2.252, 10.004], [9.054, 9.857, 10.762], [6.706, 8.83, 6.281], [8.045, 3.649, 5.977], [2.8, 6.007, 14.293], [6.848, 0.95, 16.369], [3.29, 5.213, 5.939], [1.425, 7.978, 19.002], [1.088, 2.791, 14.155], [3.911, 7.092, 14.654], [5.598, 0.05, 11.33], [5.269, 3.936, 9.179], [5.113, 9.494, 15.841], [10.353, 7.86, 9.73], [1.117, 7.121, 6.99], [6.712, 9.886, 15.973], [1.428, 1.684, 5.396], [7.371, 4.934, 5.149], [9.78, 4.975, 8.242], [0.488, 1.328, 13.832], [6.162, 5.963, 5.638], [6.855, 2.518, 6.0], [9.676, 9.382, 6.544], [8.59, 4.231, 7.417], [10.389, 1.69, 5.964], [6.188, 8.025, 9.299], [3.717, 4.89, 7.47], [0.492, 8.458, 6.299], [1.724, 6.725, 17.95], [9.297, 5.425, 9.738], [5.886, 2.408, 9.417], [10.281, 7.036, 13.874], [3.512, 8.957, 24.879], [3.544, 4.0, 19.57], [6.992, 2.63, 20.912], [5.287, 2.817, 19.153], [1.763, 2.556, 24.449], [1.764, 7.805, 24.447], [2.032, 3.175, 16.032], [7.015, 6.516, 24.816], [1.426, 3.128, 19.89], [3.512, 5.141, 23.348], [5.263, 7.804, 24.448], [3.467, 7.842, 20.782], [3.545, 1.837, 15.307], [5.347, 0.112, 19.112], [7.09, 5.394, 21.171], [0.016, 10.391, 23.348], [8.692, 5.489, 19.036], [8.711, 0.183, 19.146], [0.011, 3.706, 24.872], [5.262, 9.271, 23.059], [1.889, 1.369, 20.747], [5.288, 1.41, 20.694], [5.248, 6.737, 20.672], [10.416, 9.44, 19.396], [7.062, 4.069, 19.424], [0.004, 8.086, 21.008], [0.014, 6.517, 24.815], [3.514, 1.266, 24.821], [1.764, 4.02, 23.057], [6.956, 9.276, 19.338], [1.706, 6.808, 20.849], [8.765, 9.275, 23.055], [1.765, 1.294, 22.867], [8.766, 6.546, 22.861], [8.763, 2.554, 24.442], [0.014, 8.958, 24.873], [8.628, 1.419, 20.755], [7.01, 3.705, 24.868], [5.26, 1.292, 22.861], [7.014, 1.265, 24.812], [8.757, 6.748, 20.72], [0.045, 4.319, 18.95], [5.263, 6.543, 22.864], [6.978, 7.903, 20.876], [5.261, 2.555, 24.442], [8.762, 4.023, 23.054], [8.769, 1.295, 22.859], [0.012, 5.14, 23.347], [1.766, 6.542, 22.864], [7.013, 10.389, 23.346], [1.641, 0.12, 19.16], [3.513, 3.708, 24.875], [0.325, 6.136, 17.426], [7.012, 5.14, 23.347], [3.513, 10.39, 23.353], [0.023, 5.445, 21.042], [3.456, 5.359, 21.231], [5.351, 7.978, 18.932], [10.486, 0.401, 21.13], [3.525, 0.09, 21.142], [1.766, 9.269, 23.055], [8.764, 7.807, 24.444], [7.013, 0.088, 21.154], [3.513, 6.515, 24.819], [0.013, 1.266, 24.819], [5.261, 4.021, 23.053], [5.257, 5.272, 19.276], [7.014, 8.956, 24.872], [3.6, 2.566, 20.975], [8.799, 8.102, 19.135], [6.957, 6.279, 16.42], [1.992, 5.537, 19.115], [7.329, 3.431, 17.523], [2.557, 0.561, 11.148], [3.494, 10.209, 14.468], [1.622, 0.341, 13.193], [1.33, 6.594, 13.83], [2.462, 4.981, 15.531], [5.415, 3.933, 15.385], [0.324, 3.246, 17.225], [9.717, 7.005, 12.283], [5.27, 2.479, 16.914], [10.115, 4.454, 11.878], [3.211, 3.288, 17.676], [8.786, 7.188, 17.018], [1.991, 9.436, 15.762], [8.241, 2.82, 11.976], [1.788, 3.932, 11.79], [6.697, 3.934, 12.911], [10.193, 9.145, 17.084], [7.549, 9.462, 14.686], [10.281, 8.654, 14.364], [9.149, 2.987, 19.594], [3.497, 9.27, 19.155], [4.676, 3.338, 13.454], [8.626, 9.854, 12.832], [3.176, 2.442, 12.118], [7.432, 4.691, 14.929], [7.19, 8.962, 17.256], [5.097, 7.303, 16.53], [3.102, 7.203, 17.364], [8.842, 2.049, 16.674]]}, "structure_after_r2SCAN": {"cell_angstrom": [10.5, 10.5, 30.0], "elements": "O O O O O O O O O Si O O Si Si O Si Si Si O O O O O O O Si O O O O O Si O O O O O O O O O O Si Si Si O Si O O O Si O O O Si Si O O Si Si Si O Si O Si Si O O Si O Si Si O Hf O O Hf Hf Hf O O Hf Hf O O O O Hf O O O O Hf Hf Hf Hf Hf O O O O Hf Hf O O O Hf O Hf O O O Hf Hf O O Hf O O Hf O Hf O O O Hf Hf O O O O O O Hf O O O O O O O O O O O Ho Ho O O O O O O Ho O O Ho O Ho Ho O O O O O Ho Ho Ho O Ho O Ho O Ho", "tags": "011011101101010001010010001001110010000111001101111111010001000001001111211122121221111211221111112221122222122211212222221212211111221222121111111111111111111111111111111111", "positions_angstrom": [[2.528, 2.356, 7.663], [2.227, 8.873, 10.524], [9.809, 1.116, 12.476], [9.384, 2.866, 5.39], [10.504, 0.482, 14.933], [8.644, 2.74, 14.373], [9.245, 6.088, 14.598], [5.701, 1.542, 8.049], [5.112, 1.342, 10.392], [1.482, 7.679, 9.81], [9.777, 0.232, 5.66], [5.224, 6.632, 9.315], [1.121, 2.605, 8.437], [0.385, 9.401, 15.377], [4.651, 5.591, 5.121], [5.046, 5.304, 8.275], [5.757, 1.38, 6.436], [9.075, 8.815, 9.436], [10.267, 6.33, 7.476], [6.934, 0.611, 12.135], [6.161, 8.542, 7.778], [0.676, 4.146, 8.281], [3.317, 5.082, 12.626], [8.3, 8.687, 6.109], [2.06, 7.514, 8.261], [2.782, 2.344, 6.045], [4.398, 10.223, 12.216], [6.246, 7.569, 5.335], [6.214, 5.723, 7.243], [7.829, 7.731, 9.41], [1.249, 6.136, 10.585], [10.131, 5.824, 10.993], [2.756, 3.814, 5.357], [6.211, 10.37, 5.961], [7.416, 2.565, 9.992], [10.495, 1.789, 7.596], [9.468, 9.701, 8.115], [2.093, 6.323, 5.952], [4.251, 1.66, 5.823], [5.854, 9.176, 10.347], [1.353, 2.218, 9.989], [8.824, 9.788, 10.637], [6.706, 8.83, 6.281], [8.045, 3.649, 5.977], [2.818, 5.976, 13.912], [6.95, 0.746, 15.872], [3.29, 5.213, 5.939], [1.408, 7.848, 18.456], [1.11, 2.67, 13.722], [3.87, 7.127, 14.281], [5.69, 0.04, 11.282], [5.3, 3.932, 9.184], [5.042, 9.43, 15.65], [10.373, 7.889, 9.708], [1.117, 7.121, 6.99], [6.668, 9.691, 15.56], [1.428, 1.684, 5.396], [7.371, 4.934, 5.149], [9.78, 4.975, 8.242], [0.556, 1.17, 13.474], [6.162, 5.963, 5.638], [6.855, 2.518, 6.0], [9.676, 9.382, 6.544], [8.59, 4.231, 7.417], [10.389, 1.69, 5.964], [6.222, 7.977, 9.274], [3.717, 4.89, 7.47], [0.492, 8.458, 6.299], [1.75, 6.593, 17.425], [9.243, 5.406, 9.698], [5.964, 2.412, 9.385], [10.233, 6.904, 13.649], [3.52, 8.786, 24.302], [3.579, 3.871, 19.028], [6.989, 2.476, 20.324], [5.316, 2.66, 18.564], [1.771, 2.385, 23.871], [1.772, 7.634, 23.869], [2.07, 3.02, 15.592], [7.023, 6.345, 24.238], [1.423, 2.98, 19.352], [3.52, 4.97, 22.771], [5.271, 7.633, 23.87], [3.453, 7.703, 20.194], [3.347, 1.449, 15.194], [5.343, -0.034, 18.537], [7.116, 5.214, 20.591], [0.025, 10.22, 22.77], [8.703, 5.374, 18.447], [8.69, 0.077, 18.587], [0.019, 3.535, 24.295], [5.27, 9.1, 22.482], [1.904, 1.215, 20.173], [5.288, 1.251, 20.11], [5.231, 6.594, 20.116], [10.412, 9.312, 18.873], [7.057, 3.915, 18.826], [0.023, 7.93, 20.492], [0.022, 6.346, 24.238], [3.522, 1.095, 24.244], [1.772, 3.849, 22.48], [6.955, 9.125, 18.854], [1.698, 6.683, 20.291], [8.773, 9.104, 22.478], [1.773, 1.123, 22.29], [8.774, 6.375, 22.283], [8.771, 2.383, 23.864], [0.022, 8.787, 24.295], [8.635, 1.296, 20.18], [7.018, 3.534, 24.291], [5.268, 1.121, 22.284], [7.022, 1.094, 24.234], [8.75, 6.582, 20.178], [0.066, 4.189, 18.412], [5.271, 6.372, 22.286], [6.958, 7.739, 20.381], [5.269, 2.384, 23.865], [8.77, 3.852, 22.476], [8.777, 1.124, 22.282], [0.021, 4.969, 22.769], [1.774, 6.371, 22.286], [7.021, 10.218, 22.769], [1.651, -0.022, 18.599], [3.521, 3.536, 24.297], [0.35, 6.029, 16.889], [7.02, 4.969, 22.769], [3.521, 10.218, 22.775], [0.02, 5.281, 20.477], [3.48, 5.22, 20.674], [5.362, 7.84, 18.424], [10.489, 0.258, 20.564], [3.537, -0.07, 20.561], [1.774, 9.098, 22.478], [8.772, 7.636, 23.866], [7.022, -0.06, 20.598], [3.521, 6.344, 24.241], [0.022, 1.094, 24.241], [5.269, 3.85, 22.475], [5.273, 5.132, 18.722], [7.022, 8.785, 24.294], [3.617, 2.408, 20.399], [8.779, 7.983, 18.685], [6.908, 6.066, 16.09], [1.993, 5.398, 18.587], [7.353, 3.29, 16.903], [2.702, 0.522, 10.969], [3.457, 9.929, 14.206], [1.713, 0.186, 12.923], [1.297, 6.516, 13.563], [2.55, 4.851, 15.071], [5.383, 3.554, 14.803], [0.332, 3.082, 16.715], [9.637, 6.94, 12.109], [5.205, 2.15, 16.37], [10.128, 4.381, 11.778], [3.261, 3.229, 17.169], [8.745, 6.996, 16.619], [1.931, 9.179, 15.503], [8.396, 2.789, 11.901], [1.756, 3.806, 11.687], [6.914, 4.135, 12.592], [10.091, 9.074, 16.734], [7.287, 9.074, 14.236], [10.183, 8.517, 14.132], [9.134, 2.864, 19.012], [3.485, 9.108, 18.543], [4.88, 3.528, 12.774], [8.594, 9.793, 12.665], [3.261, 2.402, 11.937], [7.425, 4.457, 14.69], [7.2, 8.746, 16.794], [5.148, 7.206, 16.123], [3.18, 7.062, 16.961], [8.872, 1.874, 16.215]]}, "notes_on_the_results": {"known_limit": "Where our DFT code holds a lanthanide's 4f shell in the core, it uses pslibrary's PAW files with an added f projector. That projector was set by agreement with VASP, so a repeat in VASP isn't wholly independent. "}, "run_times": ["melt and quench of 2 cells with the learned potential PET-MAD, 64 runs (174 atoms): 2,765 to 5,926 s each on 4 vCPUs (AMD EPYC, Intel Xeon).", "r²SCAN relaxation in our DFT code, 128 runs (174 atoms): 174 to 1,104 s each on 16 vCPUs (AMD EPYC, Intel Xeon).", "HSE06 single point in our DFT code, 4 runs (174 atoms): 585 to 1,023 s each on 16 vCPUs (AMD EPYC, Intel Xeon)."]}